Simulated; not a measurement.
{"formula": "Sc2N", "space_group": "P6_3mc", "property": "altermagnetism and spin splitting", "method": {"name": "r²SCAN", "program": "dft", "known_error": "Its classing of a given order agreed with a second analysis for all 137 antiferromagnets in our tests, and r²SCAN overstated the largest splitting by 40% in the one metal that we set against photoemission (Yang et al., arXiv:2405.12575)."}, "caution": "The crystal's structure or ground state is in some doubt; see the notes after the results.", "values": {"is_altermagnet": true, "largest_spin_moment_within_a_sphere_μB": 0.2, "wave_type": "g", "mean_splitting_in_the_top_1_eV_of_filled_states_eV": 0.029, "mean_splitting_in_the_bottom_1_eV_of_empty_states_eV": 0.027, "largest_splitting_in_those_filled_states_eV": 0.128, "largest_spin_polarisation_of_a_current_percent": 0, "is_clearly_below_other_sorts_of_order": false, "best_other_order_less_best_altermagnet_meV_per_magnetic_atom": 2.7}, "structure": {"cell": {"a": 3.221, "c": 10.721}, "sites": [["Sc", "2a", 0, 0, 0], ["Sc", "2b", "1/3", "2/3", 0.2276], ["N", "2b", "1/3", "2/3", 0.6111]], "relaxed_in": "r²SCAN", "starting_structure": "a calculated one from the Alexandria database"}, "ground_state": {"method": "r²SCAN", "program": "dft", "energy_above_hull_meV_per_atom": 51, "magnetic_order": "antiferromagnetic"}, "notes_on_the_results": {"notes": ["In the calculated order, spins are parallel out to 3.22 Å, and opposed in all of the Sc1–Sc2 pairs at 3.46 Å and in none at 4.45 Å. An element's sites are numbered as they come in the structure. The real crystal's pattern can be another.", "It is an altermagnet, of g-wave type. No translation or inversion takes one spin's atoms to the other's, but a sixfold screw rotation does. So the two spins' bands are split, with a sign that changes across four surfaces through Γ. Of the orders that were searched, the best that isn't an altermagnet lies within 4 meV per Sc of it, which is too close to rank. That compares the best order of each sort on the structure and k-points of the search's rougher runs, and so leaves out what each gains by relaxing. An order that alternates from cell to cell is no altermagnet. For each of the 3 distinct ways to double the cell, the one that is most like this order was also run, with no atom moved from this order's own relaxed structure. The lowest of those, which alternates across the (001) planes, lies within 4 meV per Sc of it, which is too close to rank. The energy that is given for the best other order counts the lowest of the doubled cells too.", "The splittings leave out spin–orbit coupling, and are between each band and the same band of the other spin at its k-point. A mean splitting is over a mesh of 1,009 k-points that is skewed to keep off the planes where symmetry allows no splitting. The largest splitting found in the top 1 eV of the filled states is 0.13 eV, between −0.82 and −0.69 eV from the Fermi level, at a point near k = (0.4, 0.03, 0.24). Bands are paired in order of energy, which understates a splitting where they cross. By its symmetry, a current is unpolarised in every direction. Here k is in the reciprocal axes of the conventional cell.", "The remaining notes are on the crystal's structure and ground state.", "DFT often gives a metal weak moments that the real one lacks, so this one's may not be real."]}, "run_times": {"this_property": ["r²SCAN single point with band energies (6 atoms, 1,125 k-points, bands at 504 k-points, spin-polarised): 24 s on 16 vCPUs (AMD EPYC).", "r²SCAN single point, 2 runs (spin-polarised): 35 s (6 atoms, 576 k-points) and 54 s (12 atoms, 288 k-points) on 4 vCPUs (AMD EPYC).", "r²SCAN single point, 4 runs (12 atoms, 288 k-points, spin-polarised): 22 to 34 s each on 16 vCPUs (AMD EPYC), summing to 1.7 min.", "Together these used 40 vCPU-minutes."]}}